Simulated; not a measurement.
{"formula": "Ti2SbS6", "space_group": "C2/m", "property": "Mössbauer parameters", "of": {"nucleus": "121Sb"}, "method": {"name": "r²SCAN+rVV10", "program": "dft", "known_error": "In our tests its isomer shifts missed 16 measured ones by 0.5 mm/s on average, and its quadrupole couplings missed 83 measured ones of various elements, three of them Sb's, by 10% in the median."}, "notes": ["The parameters are for atoms at rest. Velocities are for the γ ray of 37.13 keV. The coupling is eQVzz, for the ground level's tabulated quadrupole moment Q of −543 mb (Stone, IAEA, INDC(NDS)-0833, 2021).", "The isomer shift is against InSb, from the density at the nucleus by a straight line that is fitted to the measured shifts of 16 sites. In our tests that line put InSb itself at +0.47 mm/s, and not at zero. How well it ranks similar crystals hasn't been tested.", "Spin–orbit coupling is left out, which can move the gradients at and beside Sb. In our tests it moved some heavy elements' by next to nothing, and Bi's in Bi₂Se₃ by over half."], "structure": {"cell": {"a": 15.763, "b": 3.486, "c": 7.182, "beta": 104.7}, "sites": [["Ti", "4i", 0.3262, 0, 0.6534], ["Sb", "2a", 0, 0, 0], ["S", "4i", 0.1677, 0, 0.1034], ["S", "4i", 0.1707, 0, 0.5824], ["S", "4i", 0.49, 0, 0.7353]], "relaxed_in": "r²SCAN+rVV10", "starting_structure": "a calculated one from the Alexandria database"}, "values": {"sites": {"Sb": {"isomer_shift_mm_per_s": -1.06, "quadrupole_coupling_mm_per_s": -1.04, "Vzz_1e21_V_per_m2": 2.37, "asymmetry": 0.32, "Vzz_axis": "at 42° to its shortest bond (to S)"}}}, "ground_state": {"method": "r²SCAN+rVV10", "program": "dft", "energy_above_hull_meV_per_atom": 46, "magnetic_order": "none"}, "notes_on_the_results": {"notes": ["By Löwdin's projections, Sb's valence shell holds 1.56 s and 2.40 p electrons, of which the p orbital along the axis of Vzz holds 0.79 electrons, and the two across it 0.81 each on average. These counts move charge from anions to cations, so they compare only between sites with like neighbours, and to about 0.03 electron. In our tests an imbalance of under 0.2 electron followed the gradient poorly. In a few test crystals an s electron was worth about −19 mm/s of shift, and a p electron +1."]}, "run_times": {"this_property": ["r²SCAN+rVV10 single point with electric field gradients, 2 runs (9 atoms): 17 s (972 k-points) and 29 s (2,304 k-points) on 16 vCPUs (AMD EPYC).", "r²SCAN+rVV10 single point (9 atoms, 525 k-points): 14 s on 16 vCPUs (AMD EPYC).", "Together these used 16 vCPU-minutes."]}}